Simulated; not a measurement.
{"formula": "CeHf3O8", "space_group": "P1", "property": "point defect", "of": {"defect": "Hf vacancy", "site": ["Hf", "1a", 0.4815, 0.5132, 0.9538]}, "method": {"name": "HSE06 supercell at one k-point, with the atoms held where r²SCAN left them after a search in PBEsol, and corrected for its size", "program": "VASP 6.6.1, with our DFT code for the band gap and the permittivities, and pydefect 0.10.1 for the correction", "known_error": "This sort of defect wasn't checked systematically, but donors' levels deeper than 0.1 eV were 0.3 eV from measured ones on average, and anion vacancies' 0.5 eV."}, "notes": ["At a charge of −2 or above, the vacancy's holes can bond the anions around it in many ways. So further starting structures brought those anions together, or moved one towards the empty site. The most promising new structures, if any, were also relaxed in r²SCAN, and count where it finds them clearly lower. A still lower one isn't ruled out. Much of the conduction-band bottom lies on Ce, whose 4f levels r²SCAN misplaces, so the defect's levels are less sure than usual.", "Only the nearest neighbours are listed, so longer bonds may be left out.", "The remaining notes are on the crystal's structure and ground state.", "The gap in r²SCAN is typically 20 to 30% too narrow, by our tests.", "With spin–orbit coupling a gap in r²SCAN is usually too narrow, so it needn't be nearer the real one than the gap without."], "caution": "Some of these results are doubtful; see the notes after them.", "structure": {"cell": {"a": 5.154, "b": 5.175, "c": 5.311, "alpha": 91.42, "beta": 90.39, "gamma": 91.58}, "sites": [["Ce", "1a", 0, 0, 0], ["Hf", "1a", 0.0246, 0.5139, 0.4563], ["Hf", "1a", 0.4815, 0.5132, 0.9538], ["Hf", "1a", 0.4838, 0.0194, 0.513], ["O", "1a", 0.2192, 0.2694, 0.705], ["O", "1a", 0.244, 0.7559, 0.74], ["O", "1a", 0.2951, 0.7592, 0.2535], ["O", "1a", 0.2996, 0.2706, 0.2233], ["O", "1a", 0.6626, 0.1782, 0.8456], ["O", "1a", 0.7218, 0.6904, 0.6495], ["O", "1a", 0.8116, 0.6293, 0.1434], ["O", "1a", 0.8166, 0.1615, 0.365]], "relaxed_in": "r²SCAN", "starting_structure": "an ordered model of a disordered alloy, made by putting other elements into a structure from the Materials Project or the Crystallography Open Database and relaxing it with the learned potential PET-OMat"}, "values": {"host_band_gap_eV": 3.66, "stable_charges": null, "transition_levels": [{"charges": "+4/+1", "above_valence_band_eV": null, "below_conduction_band_eV": null}, {"charges": "+1/0", "above_valence_band_eV": 1.33, "below_conduction_band_eV": 2.32}, {"charges": "0/-1", "above_valence_band_eV": 1.7, "below_conduction_band_eV": 1.96}, {"charges": "-1/-4", "above_valence_band_eV": 1.77, "below_conduction_band_eV": 1.89}]}, "ground_state": {"method": "r²SCAN", "program": "our DFT code", "energy_above_hull_meV_per_atom": 56, "magnetic_order": "none"}, "notes_on_the_results": {"notes": ["Charges from +4 to −4 were calculated, in a supercell of 96 atoms whose images lie 10.6 Å apart. There, at one mean-value k-point, away from Γ, VASP relaxed 99 defect structures with PBEsol, and then, with r²SCAN, the best at each charge that the defect held. A relaxation stops, often at its first step in the second functional, once it is predicted to gain under 4 meV more in the first or 8 meV in the second, and that gain is counted. One that runs out of steps may have up to 50 meV left. The size correction (after Kumagai and Oba) uses a static permittivity of 25 to 32 by axis. Of three sites it is on the one that is lowest at a charge of −4, by 0.09 and 0.09 eV in PBEsol. Its other charges were started only there, and on another site its levels may differ.", "VASP then ran HSE06 on ten of the defect's structures and on the perfect cell, with the atoms held. Those are the states that were stable in r²SCAN or might become so, and the hybrid hasn't tested any other charge. The valence-band top is the perfect cell's highest level, moved by r²SCAN's step from its k-point to the true top, and the gap of 3.7 eV is HSE06's by our DFT code. These values leave out spin–orbit coupling, which narrows the ground state's gap by 0.12 eV.", "The study in r²SCAN has these doubts. The closed shell at a charge of +2 came out unstable beside a stable open one, from whose structure it wasn't started. So a lower form or spin of it may have been missed, and its energy and levels aren't settled. The hybrid ran only on its structures, so a level beside a charge of +2 isn't settled here either.", "A hybrid can put a charge's structures and spins in another order than r²SCAN does, and tends to favour bonds between anions. So any other one that r²SCAN had relaxed was to be repeated too, if by r²SCAN's differences of energy it would come within 0.2 eV of being stable in HSE06, or within 0.8 eV where it has more such bonds than r²SCAN's choice. That added one run, at a charge of +4, but that changes none of the stable states.", "As the Fermi level rises through the gap, the defect's charge seems to go from +4 to +1, then 0, then −1, then −4. (+4/+1) isn't settled, and came out 0.98 eV above the valence-band top and 2.68 eV below the conduction-band bottom. It takes more than one electron at once (negative U), and there the charge +3 lies 0.98 eV higher and +2 lies 1.11 eV higher. (+1/0) lies 1.33 eV above the valence-band top and 2.32 eV below the conduction-band bottom. (0/−1) lies 1.70 eV above the valence-band top and 1.96 eV below the conduction-band bottom. (−1/−4) lies 1.77 eV above the valence-band top and 1.89 eV below the conduction-band bottom. It takes more than one electron at once (negative U), and there the charge −2 lies 0.03 eV higher and −3 lies 0.24 eV higher.", "At a charge of −4, its 7 nearest O (at first 2.04 to 2.25 Å away) move by 0.1 to 0.6 Å outwards. At a charge of −1, with one unpaired electron and 90% of the atoms' spin on two O, its 7 nearest O (at first 2.04 to 2.25 Å away) move by up to 0.4 Å outwards and 0.2 Å inwards, and two O have formed a bond of 1.34 Å. At a charge of 0, one O atom nearby moves 2.1 Å, into the empty site, and then has 2 O at 1.46 Å. At a charge of +1, with one unpaired electron and 89% of the atoms' spin on three O, one O atom nearby moves 2.1 Å, into the empty site, and then has 2 O at 1.35 Å. At a charge of +4, one O atom nearby moves 3.2 Å, into the empty site, and then has 2 O at 1.44 to 1.47 Å, while one other O atom moves 1.7 Å, and 6 atoms have between them formed 4 O–O bonds of 1.44 to 1.47 Å.", "At a charge of −1, HSE06 leaves a force of 1.6 eV/Å, net of any in the perfect cell, on an atom, so that state might gain up to some tenths of an eV by relaxing.", "Where this defect's charge is +4, +3, +2 or +1, an atom has left its site, or a carrier lies some way off, so the defect has no clear centre. The size correction's point charge is then put at whichever of several places, among the defect's parts, makes the correction largest. One point charge describes so extended a defect only roughly, so those energies and their levels are less sure.", "HSE06 often makes so wide a gap too narrow, by a few tenths of an eV or, in the widest, by over 2 eV, so levels may lie further from one edge or both than is given, and one just inside the true gap may be missed."]}, "run_times": {"this_property": ["Our DFT code, r²SCAN single point (12 atoms, 72 k-points): 21 s on 4 vCPUs (AMD EPYC).", "Our DFT code, HSE06 single point with band energies (12 atoms, 72 k-points, bands at 3 k-points): 1.7 min on 16 vCPUs (AMD EPYC).", "Our DFT code, r²SCAN single point with band energies (12 atoms, 128 k-points, bands at 4 k-points): 43 s on 4 vCPUs (AMD EPYC).", "Our DFT code, r²SCAN DFPT Γ-point phonons, permittivity and Born charges with their ground state (12 atoms, 108 k-points, 144-point k-mesh for the field's response in a reduced basis): 17 min on 16 vCPUs (AMD EPYC).", "pydefect, finite-size charge corrections, 111 runs: 2 to 6 s each on 4 vCPUs, summing to 5.1 min.", "Its runs, timed or not, include those on the perfect crystal, and the semilocal search for the defect's structures."]}}